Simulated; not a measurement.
{"formula": "Sc3MoMn8", "space_group": "P1", "property": "Bader charges", "method": {"name": "r²SCAN, with Bader's analysis of the density", "program": "our DFT code", "known_error": "In our tests on over 100 crystals, our DFT code's and VASP's mean charges of an element differed by 0.01 e in the median, and by about 0.3 e at most, in perchlorates, where our DFT code's match a calculation with all the electrons."}, "notes": ["Sites are numbered by element in the order of the structure's list, and are given only where an element's atoms differ by 0.05 e or more.", "A Bader charge is not an oxidation state: in a salt it's usually smaller, and in an alloy it also counts how the atoms share the space.", "Our own script averages the atoms' charges, and gives any maximum of the density on a bond between two like atoms of a non-metal or metalloid to those atoms.", "Electrons between the atoms, as in an electride, count as an atom's unless the density has a maximum there.", "The remaining notes are on the crystal's structure and ground state.", "r²SCAN can give a metal moments that are too large, or that the real one lacks, and can choose the wrong order.", "r²SCAN's large moments on Mn made several metals' volumes over 5% too large in our tests."], "structure": {"cell": {"a": 5.13, "b": 5.136, "c": 8.881, "alpha": 73.27, "beta": 89.33, "gamma": 60.26}, "sites": [["Sc", "1a", 0, 0, 0], ["Sc", "1a", 0.1257, 0.7515, 0.3792], ["Sc", "1a", 0.4945, 0.0215, 0.5168], ["Mo", "1a", 0.6118, 0.7988, 0.8794], ["Mn", "1a", 0.0526, 0.3882, 0.7101], ["Mn", "1a", 0.0549, 0.3723, 0.187], ["Mn", "1a", 0.0639, 0.8911, 0.6958], ["Mn", "1a", 0.3108, 0.39, 0.9438], ["Mn", "1a", 0.5603, 0.8865, 0.1915], ["Mn", "1a", 0.561, 0.404, 0.7016], ["Mn", "1a", 0.5679, 0.3933, 0.1788], ["Mn", "1a", 0.8072, 0.3895, 0.4449]], "relaxed_in": "r²SCAN", "starting_structure": "a calculated one from the Alexandria database"}, "values": {"mean_charges_e": {"Sc": 1.45, "Mo": -0.38, "Mn": -0.5}, "charges_of_unlike_sites_e": {"Sc1": 1.48, "Sc2": 1.42, "Sc3": 1.44, "Mn1": -0.43, "Mn2": -0.56, "Mn3": -0.44, "Mn4": -0.29, "Mn5": -0.53, "Mn6": -0.44, "Mn7": -0.53, "Mn8": -0.76}, "mean_basin_volumes_Å3": {"Sc": 11.7, "Mo": 21.3, "Mn": 17.0}}, "ground_state": {"method": "r²SCAN", "program": "our DFT code", "energy_above_hull_meV_per_atom": 62, "magnetic_order": "antiferromagnetic"}, "notes_on_the_results": {"notes": ["The remaining notes are on the crystal's structure and ground state.", "The crystal's relaxation began in space group R3m with 12 atoms in the primitive cell, and didn't keep that symmetry."]}, "run_times": {"this_property": ["Our DFT code, r²SCAN single point with Bader charges (24 atoms, 240 k-points, spin-polarised): 7.8 min on 16 vCPUs (AMD EPYC)."]}}